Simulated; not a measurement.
{"material": "Tl(0001) on CoSi₂(111) (fluorite structure)", "family": "metal films on silicides and a germanide", "design": {"metal": "Tl(0001)", "substrate": "CoSi2(111)"}, "interface": "Tl(0001) on CoSi₂(111) (fluorite structure)", "metal_structure": "hcp", "model": "A clean film on a clean face, at 0 K. It is strained to a common cell with at least six of its atoms to a layer, and never to a smaller one or a multiple of that, even where the two lattices match, so it usually meets the face at many different sites. The work of adhesion is the work to part them, or twice the metal's surface energy if that is less. The contact angle follows from it by the Young–Dupré equation.", "method": "r²SCAN+rVV10 with PAW at 450 eV, in the DFT code. The learned potential PET-MAD searched for the face's reconstruction and the film's placing, and DFT relaxed the lowest that it found, with the ceramic's lower half held and the film's outer layers rigid. There is no dipole correction. Each material's crystal and surface energy, and an insulator's band edges, were calculated once beforehand, and aren't among this design's timed runs.", "check_against_measurements": {"summary": "No measurement of wetting was found for these crystals, so the values are unchecked. On insulating oxides and halides, the same method's changes were 0.73 J/m² off, against 0.84 for predicting none.", "properties": {}}, "caution": "Some of these results are doubtful; see the notes after them.", "work_of_adhesion_J_per_m2": 0.94, "work_to_part_J_per_m2": 1.53, "work_to_part_before_sides_relax_J_per_m2": 1.66, "work_to_part_by_PET_MAD_J_per_m2": 0.92, "given_back_as_sides_relax_J_per_m2": {"film": 0.09, "ceramic": 0.03}, "contact_angle_degrees": 0, "metal_surface_energy_J_per_m2": 0.47, "ceramic_surface_energy_mean_of_both_faces_J_per_m2": 1.98, "first_layer_above_highest_ceramic_atom_angstrom": 2.42, "first_layer_to_nearest_ceramic_atom": {"Tl–Si": {"least_angstrom": 2.84, "mean_angstrom": 2.96, "film_atoms": 12, "film_atoms_near_the_least": 12, "near_means_within_angstrom": 0.35}, "Tl–Co": {"least_angstrom": 2.94, "mean_angstrom": 3.19, "film_atoms": 12, "film_atoms_near_the_least": 10, "near_means_within_angstrom": 0.35}}, "in_the_top_angstrom_of_a_cell_of_the_bare_face": "1 Si and 1 Co", "area_angstrom2": 122.0, "film_principal_strains": [0.0351, -0.0684], "angle_as_laid_between_film_shortest_in_plane_bond_and_face_shortest_repeat_degrees": 27.5, "k_mesh": [4, 2, 1], "crystals": ["CoSi₂ is indexed in Fm-3m, with a = 5.308 Å, as DFT relaxed it. It started from the Crystallography Open Database's entry 1008148, which PET-MAD relaxed first."], "structure_relaxed_by_PET_MAD": {"cell_angstrom": [[5.63, 3.25, 0.0], [-9.383, 16.252, 0.0], [0.0, 0.0, 29.636]], "elements": ["Si", "Si", "Si", "Si", "Si", "Si", "Si", "Si", "Si", "Si", "Co", "Co", "Co", "Co", "Co", "Co", "Co", "Co", "Co", "Co", "Si", "Si", "Si", "Si", "Si", "Si", "Si", "Si", "Si", "Si", "Si", "Si", "Si", "Si", "Si", "Si", "Si", "Si", "Si", "Si", "Co", "Co", "Co", "Co", "Co", "Co", "Co", "Co", "Co", "Co", "Si", "Si", "Si", "Si", "Si", "Si", "Si", "Si", "Si", "Si", "Si", "Si", "Si", "Si", "Si", "Si", "Si", "Si", "Si", "Si", "Co", "Co", "Co", "Co", "Co", "Co", "Co", "Co", "Co", "Co", "Si", "Si", "Si", "Si", "Si", "Si", "Si", "Si", "Si", "Si", "Tl", "Tl", "Tl", "Tl", "Tl", "Tl", "Tl", "Tl", "Tl", "Tl", "Tl", "Tl", "Tl", "Tl", "Tl", "Tl", "Tl", "Tl", "Tl", "Tl", "Tl", "Tl", "Tl", "Tl", "Tl", "Tl", "Tl", "Tl", "Tl", "Tl", "Tl", "Tl", "Tl", "Tl", "Tl", "Tl", "Tl", "Tl", "Tl", "Tl", "Tl", "Tl", "Tl", "Tl", "Tl", "Tl", "Tl", "Tl"], "positions_angstrom": [[-3.748, 15.174, 5.5], [-7.501, 15.174, 5.5], [-1.872, 11.924, 5.5], [-5.625, 11.924, 5.5], [0.005, 8.673, 5.5], [-3.748, 8.673, 5.5], [1.881, 5.423, 5.5], [-1.872, 5.423, 5.5], [3.758, 2.173, 5.5], [0.005, 2.173, 5.5], [-5.623, 14.092, 6.154], [-3.746, 17.342, 6.154], [-3.746, 10.841, 6.154], [-1.869, 14.092, 6.154], [-1.869, 7.591, 6.154], [0.007, 10.841, 6.154], [0.007, 4.341, 6.154], [1.884, 7.591, 6.154], [1.884, 1.09, 6.154], [3.76, 4.341, 6.154], [-7.498, 13.008, 6.939], [-5.622, 16.259, 6.939], [-5.622, 9.758, 6.939], [-3.745, 13.008, 6.939], [-3.745, 6.508, 6.939], [-1.869, 9.758, 6.939], [-1.869, 3.257, 6.939], [0.008, 6.508, 6.939], [0.008, 0.007, 6.939], [1.884, 3.257, 6.939], [-5.63, 14.085, 8.44], [-3.753, 17.335, 8.44], [-3.753, 10.834, 8.44], [-1.876, 14.085, 8.44], [-1.876, 7.584, 8.44], [0.0, 10.834, 8.44], [0.0, 4.334, 8.44], [1.877, 7.584, 8.44], [1.877, 1.084, 8.44], [3.753, 4.334, 8.44], [-7.506, 13.001, 9.237], [-5.63, 16.252, 9.237], [-5.63, 9.751, 9.237], [-3.753, 13.001, 9.237], [-3.753, 6.501, 9.237], [-1.877, 9.751, 9.237], [-1.877, 3.25, 9.237], [-0.0, 6.501, 9.237], [0.0, 0.0, 9.237], [1.877, 3.25, 9.237], [-3.752, 15.167, 10.008], [-7.507, 15.169, 10.009], [-1.873, 11.919, 10.016], [-5.627, 11.919, 10.01], [-0.001, 8.668, 10.01], [-3.751, 8.669, 10.01], [1.879, 5.418, 10.009], [-1.876, 5.415, 10.009], [3.755, 2.168, 10.01], [0.003, 2.168, 10.016], [-1.875, 16.244, 11.518], [-5.631, 16.247, 11.517], [0.006, 12.998, 11.524], [-3.751, 12.99, 11.531], [1.875, 9.744, 11.519], [-1.878, 9.748, 11.531], [3.756, 6.49, 11.53], [0.0, 6.492, 11.519], [-3.755, 19.499, 11.531], [1.883, 3.246, 11.524], [-3.756, 15.16, 12.316], [-7.508, 15.159, 12.32], [-1.871, 11.914, 12.328], [-5.628, 11.908, 12.316], [-0.003, 8.658, 12.324], [-3.754, 8.663, 12.314], [1.879, 5.408, 12.313], [-1.88, 5.408, 12.321], [-5.63, 18.414, 12.316], [0.006, 2.163, 12.329], [-5.633, 14.089, 12.899], [-3.748, 17.322, 12.901], [-3.75, 10.831, 12.948], [-1.881, 14.088, 12.905], [-1.876, 7.571, 12.899], [0.006, 10.824, 12.907], [-0.002, 4.337, 12.906], [1.871, 7.585, 12.901], [-7.501, 17.323, 12.909], [3.757, 4.332, 12.947], [-7.361, 27.304, 15.321], [-7.378, 30.346, 15.92], [-2.922, 22.138, 15.284], [-2.493, 25.457, 15.314], [-9.718, 25.028, 15.279], [-10.44, 28.635, 15.272], [-0.576, 15.697, 15.294], [0.173, 20.852, 15.291], [-5.52, 20.634, 15.919], [-5.662, 24.556, 15.282], [-3.777, 14.816, 15.284], [-2.174, 18.532, 15.282], [-7.287, 24.97, 18.396], [-7.421, 28.467, 18.627], [-3.958, 19.605, 18.582], [-4.279, 23.095, 18.428], [-4.478, 26.598, 18.365], [-10.241, 26.871, 18.417], [-0.895, 14.186, 18.434], [-0.988, 17.777, 18.404], [-1.198, 21.29, 18.463], [-7.142, 21.527, 18.64], [1.882, 15.915, 18.62], [-3.796, 16.145, 18.398], [-6.477, 27.024, 21.378], [-6.633, 30.545, 21.378], [-3.349, 21.607, 21.378], [-3.506, 25.128, 21.378], [-9.292, 25.399, 21.378], [-9.448, 28.92, 21.378], [-0.222, 16.189, 21.378], [-0.378, 19.711, 21.378], [-6.164, 19.982, 21.378], [-6.32, 23.503, 21.378], [-3.036, 14.564, 21.378], [-3.193, 18.086, 21.378], [-7.363, 25.308, 24.136], [-7.519, 28.83, 24.136], [-4.235, 19.891, 24.136], [-4.392, 23.412, 24.136], [-4.548, 26.934, 24.136], [-10.334, 27.204, 24.136], [-1.108, 14.474, 24.136], [-1.264, 17.995, 24.136], [-1.42, 21.516, 24.136], [-7.207, 21.787, 24.136], [1.707, 16.099, 24.136], [-4.079, 16.37, 24.136]]}, "structure_relaxed_by_DFT": {"cell_angstrom": [[5.63, 3.25, 0.0], [-9.383, 16.252, 0.0], [0.0, 0.0, 29.636]], "elements": ["Si", "Si", "Si", "Si", "Si", "Si", "Si", "Si", "Si", "Si", "Co", "Co", "Co", "Co", "Co", "Co", "Co", "Co", "Co", "Co", "Si", "Si", "Si", "Si", "Si", "Si", "Si", "Si", "Si", "Si", "Si", "Si", "Si", "Si", "Si", "Si", "Si", "Si", "Si", "Si", "Co", "Co", "Co", "Co", "Co", "Co", "Co", "Co", "Co", "Co", "Si", "Si", "Si", "Si", "Si", "Si", "Si", "Si", "Si", "Si", "Si", "Si", "Si", "Si", "Si", "Si", "Si", "Si", "Si", "Si", "Co", "Co", "Co", "Co", "Co", "Co", "Co", "Co", "Co", "Co", "Si", "Si", "Si", "Si", "Si", "Si", "Si", "Si", "Si", "Si", "Tl", "Tl", "Tl", "Tl", "Tl", "Tl", "Tl", "Tl", "Tl", "Tl", "Tl", "Tl", "Tl", "Tl", "Tl", "Tl", "Tl", "Tl", "Tl", "Tl", "Tl", "Tl", "Tl", "Tl", "Tl", "Tl", "Tl", "Tl", "Tl", "Tl", "Tl", "Tl", "Tl", "Tl", "Tl", "Tl", "Tl", "Tl", "Tl", "Tl", "Tl", "Tl", "Tl", "Tl", "Tl", "Tl", "Tl", "Tl"], "positions_angstrom": [[-3.748, 15.174, 5.5], [-7.501, 15.174, 5.5], [-1.872, 11.924, 5.5], [-5.625, 11.924, 5.5], [0.005, 8.673, 5.5], [-3.748, 8.673, 5.5], [1.881, 5.423, 5.5], [-1.872, 5.423, 5.5], [3.758, 2.173, 5.5], [0.005, 2.173, 5.5], [-5.623, 14.092, 6.154], [-3.746, 17.342, 6.154], [-3.746, 10.841, 6.154], [-1.869, 14.092, 6.154], [-1.869, 7.591, 6.154], [0.007, 10.841, 6.154], [0.007, 4.341, 6.154], [1.884, 7.591, 6.154], [1.884, 1.09, 6.154], [3.76, 4.341, 6.154], [-7.498, 13.008, 6.939], [-5.622, 16.259, 6.939], [-5.622, 9.758, 6.939], [-3.745, 13.008, 6.939], [-3.745, 6.508, 6.939], [-1.869, 9.758, 6.939], [-1.869, 3.257, 6.939], [0.008, 6.508, 6.939], [0.008, 0.007, 6.939], [1.884, 3.257, 6.939], [-5.63, 14.085, 8.44], [-3.753, 17.335, 8.44], [-3.753, 10.834, 8.44], [-1.876, 14.085, 8.44], [-1.876, 7.584, 8.44], [0.0, 10.834, 8.44], [0.0, 4.334, 8.44], [1.877, 7.584, 8.44], [1.877, 1.084, 8.44], [3.753, 4.334, 8.44], [-7.506, 13.001, 9.237], [-5.63, 16.252, 9.237], [-5.63, 9.751, 9.237], [-3.753, 13.001, 9.237], [-3.753, 6.501, 9.237], [-1.877, 9.751, 9.237], [-1.877, 3.25, 9.237], [0.0, 6.501, 9.237], [0.0, 0.0, 9.237], [1.877, 3.25, 9.237], [-3.754, 15.166, 10.034], [-7.509, 15.168, 10.032], [-1.878, 11.918, 10.039], [-5.629, 11.917, 10.027], [-0.004, 8.667, 10.033], [-3.755, 8.668, 10.026], [1.876, 5.416, 10.023], [-1.879, 5.414, 10.036], [3.753, 2.167, 10.029], [-0.0, 2.166, 10.039], [-1.883, 16.251, 11.511], [-5.632, 16.245, 11.511], [0.004, 13.006, 11.516], [-3.753, 12.993, 11.525], [1.868, 9.742, 11.512], [-1.888, 9.756, 11.524], [3.752, 6.489, 11.524], [-0.013, 6.497, 11.51], [-3.761, 19.506, 11.525], [1.883, 3.25, 11.518], [-3.76, 15.16, 12.356], [-7.516, 15.166, 12.352], [-1.87, 11.924, 12.364], [-5.633, 11.922, 12.336], [-0.014, 8.664, 12.358], [-3.757, 8.661, 12.33], [1.869, 5.418, 12.323], [-1.886, 5.407, 12.368], [-5.627, 18.412, 12.34], [0.006, 2.17, 12.365], [-5.64, 14.092, 12.928], [-3.75, 17.323, 12.927], [-3.757, 10.832, 12.94], [-1.874, 14.096, 12.925], [-1.888, 7.572, 12.922], [0.006, 10.829, 12.922], [0.004, 4.339, 12.925], [1.858, 7.578, 12.922], [-7.497, 17.329, 12.924], [3.746, 4.333, 12.943], [-7.381, 27.194, 15.294], [-7.428, 30.255, 15.781], [-2.98, 22.04, 15.256], [-2.607, 25.459, 15.265], [-9.808, 25.052, 15.262], [-10.484, 28.63, 15.241], [-0.608, 15.744, 15.28], [0.216, 20.765, 15.286], [-5.669, 20.59, 15.795], [-5.693, 24.414, 15.276], [-3.751, 14.717, 15.296], [-2.234, 18.588, 15.28], [-7.391, 24.954, 18.177], [-7.418, 28.477, 18.485], [-3.935, 19.633, 18.356], [-4.31, 23.091, 18.206], [-4.584, 26.594, 18.086], [-10.247, 26.954, 18.19], [-0.91, 14.235, 18.249], [-0.994, 17.816, 18.255], [-1.206, 21.337, 18.278], [-7.227, 21.573, 18.484], [1.873, 15.967, 18.391], [-3.812, 16.195, 18.285], [-6.466, 27.014, 21.146], [-6.622, 30.535, 21.146], [-3.338, 21.597, 21.146], [-3.495, 25.118, 21.146], [-9.281, 25.389, 21.146], [-9.437, 28.91, 21.146], [-0.211, 16.18, 21.146], [-0.367, 19.701, 21.146], [-6.153, 19.972, 21.146], [-6.31, 23.493, 21.146], [-3.026, 14.555, 21.146], [-3.182, 18.076, 21.146], [-7.352, 25.299, 23.904], [-7.508, 28.82, 23.904], [-4.224, 19.882, 23.904], [-4.381, 23.403, 23.904], [-4.537, 26.924, 23.904], [-10.323, 27.195, 23.904], [-1.097, 14.464, 23.904], [-1.253, 17.986, 23.904], [-1.41, 21.507, 23.904], [-7.196, 21.778, 23.904], [1.718, 16.09, 23.904], [-4.068, 16.36, 23.904]]}, "work_of_adhesion_is_capped": "The calculated work to part is larger than the metal's own work of cohesion, so the work of adhesion is the latter. The work to part is the interface's, and a margin of under about 0.1 J/m² doesn't settle which would break first.", "notes_on_the_results": {"warnings": ["The first layer's atoms have moved sideways against one another by 0.9 Å in rms, so that layer has turned or rearranged under the rest of the film, and the results are for that structure. In PET-MAD this placing takes 0.92 J/m² to part, against a median of 0.92 for all 16."]}, "run_times": ["search of a film's placings with PET-MAD (138 atoms): 117 s on 16 vCPUs (AMD EPYC).", "r²SCAN+rVV10 relaxation of a slab, 5 runs (48 to 138 atoms): 69 to 516 s each on 16 vCPUs (AMD EPYC)."]}